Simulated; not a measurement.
{"step": "Ge–H → bare Ge + H on a nearby anion", "site": "a dangling bond on Ge, backed by two Ge and one O", "place": "0.3 Å into the Ge from interface 2, the lower (001) face of Ge under Al₂O₃", "stack": "Al₂O₃ on Ge(001)", "series": ["the step X–H → bare X + H on a nearby anion (X is the site's own atom), at the dangling bonds in a stack of Al₂O₃ on Ge(001)"], "model": "The clean cell has 242 atoms and is 11.4 × 11.4 Å in the plane. It repeats 17 Å of Ge and 13 Å of amorphous Al₂O₃, with no vacuum. The cell is a periodic stack of 17 Å of Ge(001), at its own r²SCAN lattice in the plane, and 13 Å of amorphous Al₂O₃, of about 3.1 g/cm³. The channel's two faces have 25 Ge–O and 4 Ge–H bonds, and 2 Ge–Ge between their own atoms. The film has just enough oxygen to close every shell. The learned potentials NEP89 and PET-MAD melted the film and cooled it over about 140 ps, with restraints that kept the faces' chosen bonds, the layers and a small dipole, and kept it from crystallising. It was chosen from several such quenches for a clean gap and a weak field in the channel, in r²SCAN. r²SCAN made and undid 12 defects in it, to let it settle, and relaxed its atoms and its period. A real interface has many local structures, and this is only one model. ", "method": "Plane-wave PAW DFT in our DFT code, with waves that fade out about a cutoff of 510 eV and end at 561, the one k-point (¼, ¼, ¼) and 0.01 eV of Gaussian smearing. A model of springs sketched routes for this step, with its possible partners and the sides from which they meet. A learned potential followed those, and proposed 4 routes. The meta-GGA r²SCAN took a single point at each one's top, and relaxed the ends of each, with all atoms free in a fixed lattice. It ran a climbing-image nudged elastic band of five inner images on 3 of them, and the one with about the lowest top is given, with a preference for the named bonds and for low ends. The screened hybrid HSE06 then relaxed that route's ends and band again. The values in the double range-separated hybrid HISS are single points on HSE06's structures. The values in the GGA RPBE are single points on r²SCAN's structures. The periodic images of each stage's fitted dipole are removed by this study's own model of layered dielectrics. Every functional's start, top and end were solved with a search for lower electronic states. This is one step at one site of one model, and another mechanism can be lower. The energies have no vibrations, tunnelling or temperature.", "known_errors": "Against 10 measured activation energies of H₂'s reaction with dangling bonds and of the H's loss, with zero-point terms, HSE06 was 0.35 eV off on average (16% of their size). That missed our marks, but beat predicting no change between like cases. The others' mean misses were: HISS 0.36 eV (17%), r²SCAN 0.39 eV (18%). At the Si and Ge of a channel, its barriers counted from H₂ in the gas were on average 0.33 eV too low (21%), and its energies to free an H atom 0.48 eV too high (18%). Some of the measured barriers count from H₂ dissolved in the oxide, which could move that first error by 0.1 eV (6%) either way. Those are all in Si, SiGe, SiC or SiO₂, and no other material's, passivant's or step's energy was checked. In 162 cases drawn at random, a wider search from another seed found a top over 0.1 eV lower in r²SCAN for 11, by up to 1.05 eV (65% of its barrier). In 124 cases, VASP's r²SCAN barrier on the same structures differed by 0.01 eV on average (0.9%).", "notes": ["In r²SCAN another route's end, with the products placed otherwise, lies 0.51 eV under this one's, so the barrier from there is that much higher."], "conventions": "The reaction energy is the end's less the start's. Each is this route's own local minimum, with the reactants or the products side by side, and their lowest form can lie well under it. Atoms keep their numbers in the clean stack, but for added ones and the site's own H, which follow those, and z runs across the layers. Each near atom is given in one periodic image, so a bond may cross the cell's edge. An IAO charge is an atom's charge in our DFT code's intrinsic atomic orbitals.", "bonds_in_HSE06": {"broken": ["Ge4–H243"], "formed": ["O173–H243"]}, "barrier_eV": {"HSE06": 0.46, "HISS": 0.56, "r²SCAN": 0.46, "RPBE": 0.41}, "reverse_barrier_eV": {"HSE06": 0.44, "HISS": 0.42, "r²SCAN": 0.38, "RPBE": 0.45}, "reaction_energy_eV": {"HSE06": 0.02, "HISS": 0.14, "r²SCAN": 0.07, "RPBE": -0.04}, "agreement_of_the_functionals": {"spread_of_the_barrier": "0.15 eV, or 33% of HSE06's barrier", "all_give_the_reaction_energy_one_sign": false}, "paths": {"HSE06": {"distance_along_it_angstrom": [0.0, 0.41, 0.8, 1.2, 1.49, 1.84, 2.09], "uncorrected_energy_eV": [0.0, 0.06, 0.24, 0.47, 0.23, 0.06, 0.04], "lengths_angstrom": {"Ge4–H243": [1.5, 1.5, 1.51, 1.64, 1.85, 2.0, 2.04], "O173–H243": [2.39, 2.19, 1.84, 1.39, 1.07, 1.0, 0.99]}}, "r²SCAN": {"distance_along_it_angstrom": [0.0, 0.4, 0.77, 1.17, 1.48, 1.98, 2.01], "uncorrected_energy_eV": [0.0, 0.06, 0.24, 0.46, 0.23, 0.09, 0.09], "lengths_angstrom": {"Ge4–H243": [1.5, 1.5, 1.52, 1.63, 1.86, 2.03, 2.03], "O173–H243": [2.4, 2.19, 1.85, 1.4, 1.07, 1.0, 1.0]}}}, "hydrogen's_vibrations_in_r²SCAN": {"moving_atoms_with_all_others_held": ["H243"], "harmonic_modes_per_cm": {"start": [497, 801, 2215], "top": ["750i", 927, 1399], "end": [666, 1031, 2917]}, "zero_point_energy_to_add_eV": {"barrier": {"H": -0.074, "D": -0.052}, "reverse_barrier": {"H": -0.142, "D": -0.1}, "reaction_energy": {"H": 0.068, "D": 0.048}}}, "rates": {"about": "Estimates as (kT/h) exp(−barrier/kT), with any zero-point term above, and with no entropy or tunnelling. They are for atoms that already lie as at that end, so the supply of a reactant isn't in them. A barrier under 0.15 eV has none, nor has a path with no top between its ends, or an end that is held or that lies over a dip. The isotope ratio is from the harmonic partition functions of the modes above. An error of 0.1 eV is a factor of 18 at 125 °C, and of 6 at 400 °C.", "forward at 125 °C": {"log10_per_second": {"HSE06": 8.0, "HISS": 6.8, "r²SCAN": 8.0, "RPBE": 8.7}, "spread_in_decades": 1.9, "rate_over_that_with_D_for_every_moving_H": 2.2}, "forward at 400 °C": {"log10_per_second": {"HSE06": 10.3, "HISS": 9.5, "r²SCAN": 10.3, "RPBE": 10.6}, "spread_in_decades": 1.1, "rate_over_that_with_D_for_every_moving_H": 1.7}, "reverse at 125 °C": {"log10_per_second": {"HSE06": 9.1, "HISS": 9.4, "r²SCAN": 9.9, "RPBE": 9.0}, "spread_in_decades": 0.9, "rate_over_that_with_D_for_every_moving_H": 3.6}, "reverse at 400 °C": {"log10_per_second": {"HSE06": 10.9, "HISS": 11.1, "r²SCAN": 11.4, "RPBE": 10.8}, "spread_in_decades": 0.6, "rate_over_that_with_D_for_every_moving_H": 2.3}}, "electrons_in_HSE06": {"gap of Ge, eV": 0.67, "start": {"iao_charges": {"H243": -0.01, "Ge4": 0.64, "O173": -0.96}}, "top": {"iao_charges": {"H243": 0.15, "Ge4": 0.48, "O173": -0.89}}, "end": {"iao_charges": {"H243": 0.34, "Ge4": 0.39, "O173": -0.79}}}, "ends_in_HSE06": {"start": [{"atom": "H243", "bonds_angstrom": {"Ge4": 1.504}}, {"atom": "Ge4", "bonds_angstrom": {"H243": 1.504, "O110": 1.797, "Ge10": 2.473, "Ge15": 2.487}, "bond_angles_degrees": [98.0, 100.2, 111.9, 113.6, 114.9, 118.9]}, {"atom": "O173", "bonds_angstrom": {"Al159": 1.676, "Al218": 1.757}, "bond_angles_degrees": [124.6]}], "end": [{"atom": "H243", "bonds_angstrom": {"O173": 0.991}}, {"atom": "Ge4", "bonds_angstrom": {"O110": 1.798, "Ge15": 2.579, "Ge10": 2.657}, "bond_angles_degrees": [86.4, 108.0, 110.7]}, {"atom": "O173", "bonds_angstrom": {"H243": 0.991, "Al159": 1.756, "Al218": 1.858}, "bond_angles_degrees": [102.3, 108.5, 130.4]}]}, "near_atoms_in_HSE06_angstrom": {"start": {"H243": [0.86, 0.0, -0.41], "O173": [-1.39, -0.59, 0.13], "Ge4": [1.3, 0.49, 0.94], "Al218": [-0.8, -1.9, -0.88], "O121": [0.2, -0.91, -2.36], "Al159": [-2.55, 0.52, -0.33], "O181": [0.57, -2.72, -0.25], "Ge10": [-0.36, 1.61, 2.4], "O111": [-2.09, 2.2, -0.3], "O110": [2.62, 1.59, 0.39], "O204": [-0.96, 1.42, -2.85], "Al136": [-1.43, -0.37, -2.95], "Ge15": [2.13, -1.27, 2.48], "Al195": [1.74, -0.55, -3.05], "O172": [-2.99, 0.46, -2.09], "O145": [-1.92, -2.01, -2.35], "O113": [-2.13, -3.19, -0.34], "O215": [3.23, -0.56, -2.0], "O190": [1.9, 1.21, -3.15], "O118": [-4.26, 0.26, -0.02], "Ge3": [-2.63, -3.52, 1.3], "Ge11": [-3.47, -1.59, 2.57], "Ge5": [3.76, 2.71, 1.17]}, "top, those over 0.1 Å from the start": {"H243": [0.0, 0.0, 0.0], "O173": [-1.27, -0.54, -0.07], "Al218": [-0.77, -1.97, -1.01], "Ge10": [-0.29, 1.64, 2.49]}, "end, those over 0.1 Å from the start": {"H243": [-0.5, -0.05, 0.09], "O173": [-1.34, -0.54, -0.06], "Ge4": [1.42, 0.45, 0.6], "Al218": [-0.76, -2.0, -1.06], "Al159": [-2.63, 0.61, -0.37], "Ge10": [-0.2, 1.55, 2.4], "O111": [-2.07, 2.2, -0.2], "O110": [2.74, 1.62, 0.24]}}, "other_routes_in_r²SCAN": ["Its top lies 0.01 eV over the given one's.", "Its top lies 0.05 eV over the given one's."], "run_times": ["r²SCAN relaxation in our DFT code (242 atoms): 102 s on 16 vCPUs (AMD EPYC).", "r²SCAN single point with a search for lower states in our DFT code, 4 runs (242 atoms): 150 to 466 s each on 16 vCPUs (AMD EPYC, Intel Xeon).", "sketches of the reaction's routes from a model of springs: 5 s on 2 vCPUs (AMD EPYC).", "searches for saddles and their ends with a learned potential, and not DFT (242 atoms): 26 s on one shared H100.", "r²SCAN single point in our DFT code, 4 runs (242 atoms): 65 to 254 s each on 16 vCPUs (AMD EPYC, Intel Xeon).", "r²SCAN relaxation of a reaction's end in our DFT code, 8 runs (242 atoms): 108 to 675 s each on 16 vCPUs (AMD EPYC, Intel Xeon).", "r²SCAN elastic band in our DFT code, 3 runs (242 atoms): 411 to 734 s each on 32 vCPUs (AMD EPYC, Intel Xeon).", "HSE06 relaxation in our DFT code (242 atoms): 231 s on 32 vCPUs (AMD EPYC).", "HSE06 single point with a search for lower states in our DFT code (242 atoms): 51 s on one H100.", "HSE06 relaxation of a reaction's end in our DFT code, 2 runs (242 atoms): 369 to 600 s each on 32 vCPUs (AMD EPYC, Intel Xeon).", "HSE06 elastic band in our DFT code (242 atoms): 2,250 s on 32 vCPUs (AMD EPYC).", "HSE06 single point with a search for lower states in our DFT code, 3 runs (242 atoms): 1,110 to 2,208 s each on 32 vCPUs (AMD EPYC, Intel Xeon).", "HISS single point with a search for lower states in our DFT code, 3 runs (242 atoms): 1,280 to 1,637 s each on 32 vCPUs (AMD EPYC).", "HISS single point with a search for lower states in our DFT code (242 atoms): 83 s on one H200.", "RPBE single point with a search for lower states in our DFT code, 4 runs (242 atoms): 164 to 424 s each on 16 vCPUs (AMD EPYC, Intel Xeon).", "r²SCAN displacements of hydrogen in our DFT code, 3 runs (242 atoms): 343 to 830 s each on 16 vCPUs (AMD EPYC, Intel Xeon)."]}